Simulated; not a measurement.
{"formula": "Ir", "space_group": "Fm-3m", "property": "relaxed structure and ground state", "method": {"name": "SCAN", "program": "VASP 6.6.1", "in_general": "The crystal is relaxed with density functional theory in VASP, a plane-wave PAW code, using SCAN, a meta-GGA functional, with spin. DFT starts from a learned potential's guess (PET-MAD or PET-OMat) where that lies near the starting structure, and from the starting structure too where the guess goes far. A few collinear magnetic orders are tried wherever a moment survives, and the relaxation keeps the starting symmetry unless such an order lowers it. All this is at 0 K, for perfectly ordered crystals, without zero-point energy, spin–orbit coupling, a Hubbard U or long-range dispersion forces. VASP gives the energies, forces and stresses, and our own optimiser moves the atoms and the cell, with the stress corrected for the finite cutoff."}, "structure": {"cell": {"a": 3.813}, "sites": [["Ir", "4a", 0, 0, 0]], "relaxed_in": "SCAN", "starting_structure": "a measured one from the Crystallography Open Database", "before_relaxation": {"space_group": "Fm-3m", "cell": {"a": 3.839}, "sites": [["Ir", "4a", 0, 0, 0]]}}, "values": {"volume_Å3_per_atom": 13.86, "density_g_per_cm3": 23.03, "formation_energy_eV_per_atom": 0.0, "band_gap_eV": 0.0, "magnetic_order": "none"}, "measured": ["Measured at an unlisted temperature: a = 3.839 Å (Wyckoff, Crystal Structures, volume 1, 1963; COD 9008470). The relaxed volume is 2.0% smaller."], "notes_on_the_results": {"notes": ["Relaxed Ir: space group Fm-3m, 1 atom in the primitive cell, 13.86 Å³ per atom, 23.03 g/cm³", "Neighbours: Ir has 12 Ir at 2.70 Å [cuboctahedron].", "Formation energy: 0.000 eV per atom, from fcc Ir (space group Fm-3m).", "Magnetism: no moments. No lower state came from starting with parallel or opposed spins.", "Band gap (SCAN): none, so it is a metal. The density of states at the Fermi level, averaged over about 0.1 eV, is 0.78 per eV per atom."]}, "run_times": {"this_calculation": ["VASP, SCAN single point, 5 runs (light settings): from 13 s (1 atom, 14×14×14 k-mesh) to 73 s (2 atoms, 1,372 k-points, spin-polarised) on 4 vCPUs, summing to 3.4 min.", "The learned potential PET-OMat, finite-difference Hessian to precondition DFT's relaxation, 2 runs (1 atom): 8 to 9 s each on 4 vCPUs (AMD EPYC).", "VASP, SCAN relaxation, 2 runs (1 atom): 32 s (20×20×20 k-mesh, 2 steps) and 53 s (15×15×15 k-mesh, 3 steps) on 4 vCPUs.", "VASP, SCAN single point with band energies (1 atom, 15×15×15 k-mesh, bands at 232 k-points): 44 s on 4 vCPUs (AMD EPYC).", "Together these used 23 vCPU-minutes."]}}